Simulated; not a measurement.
{"formula": "YFe", "space_group": "Pnma", "property": "relaxed structure and formation energy", "method": {"name": "r²SCAN", "program": "dft", "known_error": "On magnetic metals in our tests, it missed measured formation enthalpies by 0.08 eV per atom and volumes by 2% on average. Its competing phases and elements may have used any of our builds. Put on one zero, their energies agreed within 0.13 meV per atom in nine of ten, but about one magnetic run in fifty ended in another state."}, "notes": ["A learned potential took the relaxation's first steps, and DFT finished it. No distortion of lower symmetry was looked for, except any that an order of spins or orbitals brings, so the crystal may be unstable against one.", "The hull is built from a list of measured and predicted phases of these elements, in the same method. Most of those were relaxed by a learned potential and then loosely by DFT, which in a few left the potential's cell as it was.", "In our tests the cohesive energies of 22 transition metals missed by 0.4 eV per atom on average, and a compound carries its elements' errors in proportion.", "The states at the Fermi level are averaged over about 0.1 eV.", "The formation energy is relative to hcp Y (ferromagnetic in r²SCAN, unlike the real metal; the moments lower that metal by about 40 meV per Y atom) and ferromagnetic bcc Fe.", "r²SCAN puts the magnetic metals Cr, Fe and Co too low in energy beside many of their compounds, so one that has been made can seem unstable, most of all where that element is among its competing phases. In our tests, the formation energies of CoSb, Co₂P, Zr₂Co, HfCo₂, FeGe, FeSi and Cr₃Si lay about 0.1 to 0.2 eV per atom above measured ones, but those of Pt's alloys with Cr or Fe (CrPt₃, FePt, FePt₃ and Fe₃Pt) lay about as far below.", "r²SCAN can give a metal moments that are too large, or that the real one lacks, and can choose the wrong order."], "caution": "Some of these results are doubtful; see the notes after them.", "values": {"formation_energy_eV_per_atom": 0.113, "energy_above_hull_meV_per_atom": 124, "cohesive_energy_eV_per_atom": 4.28, "band_gap_eV": 0.0, "states_at_fermi_level_per_eV_per_atom": 0.76, "unenhanced_sommerfeld_coefficient_mJ_per_K2_per_mol_of_atoms": 1.78, "density_g_per_cm3": 5.44, "volume_Å3_per_atom": 22.09, "magnetic_order": "antiferromagnetic", "kind_of_order_is_decided_in_this_method": true, "net_moment_μB_per_formula_unit": 0.0, "dimensions_of_bonding": 3, "is_polar": false, "nearest_neighbours_Å": {"Fe–Fe": 2.37, "Y–Fe": 2.97}, "neighbours": {"Y": "7 Fe at 2.97 to 3.23 Å and 6 Y at 3.68 Å", "Fe": "2 Fe at 2.37 Å (110° apart) and 7 Y at 2.97 to 3.23 Å"}, "lowest_mixture_of_other_formulas": [{"formula": "Y6Fe23", "space_group": "Fm-3m", "share_of_atoms": 0.63, "formation_energy_eV_per_atom": -0.017, "structure_is_from": "the Materials Project"}, {"formula": "Y", "share_of_atoms": 0.37}], "energy_above_that_mixture_meV_per_atom": 124}, "structure": {"cell": {"a": 7.75, "b": 3.888, "c": 5.865}, "sites": [["Y", "4c", 0.1794, 0.25, 0.1223], ["Fe", "4c", 0.0268, 0.25, 0.6102]], "relaxed_in": "r²SCAN", "before_relaxation": {"source": "a calculated one from the Open Quantum Materials Database", "space_group": "Pnma", "cell": {"a": 7.633, "b": 3.809, "c": 5.633}, "sites": [["Y", "4c", 0.1783, 0.25, 0.1126], ["Fe", "4c", 0.0241, 0.25, 0.5753]]}}, "notes_on_the_results": {"notes": ["Another structure of this formula, one built by analogy with a form of YCo, in space group R-3m, lies 30 meV per atom above the crystal.", "Not all of this formula's structures in our list were calculated, and another may lie nearer to the crystal in energy than the one that is 30 meV per atom higher.", "The relaxed crystal is itself among the listed phases, one built by analogy.", "In its magnetic order, a distortion shifts atoms by up to 0.09 Å, which is averaged out in the structure that is given."]}, "run_times": {"relaxation_and_ground_state": ["The learned potential PET-OMat, first guess at the structure, which DFT may not use (8 atoms): 8 s on 4 vCPUs (AMD EPYC).", "r²SCAN single point, 10 runs (8 atoms): from 6 s (200 k-points, light settings) to 35 s (250 k-points, spin-polarised, light settings) on 4 vCPUs, summing to 2.9 min.", "r²SCAN single point, 13 runs (spin-polarised): from 9 s (16 atoms, 90 k-points, light settings) to 57 s (16 atoms, 325 k-points) on 16 vCPUs, summing to 4.4 min.", "r²SCAN relaxation, 7 runs: from 4 s (8 atoms, 240 k-points, 2 steps) to 78 s (16 atoms, 128 k-points, spin-polarised, 9 steps) on 16 vCPUs, summing to 3.2 min.", "r²SCAN single point (8 atoms, 200 k-points, spin-polarised, light settings): 21 s on 4 vCPUs (AMD EPYC).", "r²SCAN single point with band energies (16 atoms, 325 k-points, bands at 187 k-points, spin-polarised): 72 s on 16 vCPUs (Intel Xeon).", "Together these used 2.6 vCPU-hours."]}}